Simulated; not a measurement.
{"formula": "SrRhIrGe2", "space_group": "P4/nmm", "property": "electric field gradients and quadrupole couplings", "method": {"name": "r²SCAN", "program": "dft", "known_error": "These runs use's own PAW data, which differ from the ground state's."}, "notes": ["The gradients are for atoms at rest. Vzz is the tensor's principal value of largest size. A coupling is the size of eQVzz/h, for the isotope's tabulated quadrupole moment Q (Stone, IAEA, INDC(NDS)-0833, 2021). A site's number counts its element's sites in the structure's order.", "Spin–orbit coupling is left out, which can move the gradients at and beside Ir. In our tests it moved some heavy elements' by next to nothing, and Bi's in Bi₂Se₃ by over half."], "caution": "Some of these results are doubtful; see the notes after them.", "values": {"sites": {"Sr": {"Vzz_1e21_V_per_m2": 1.93, "asymmetry": 0.0, "isotope": "87Sr", "quadrupole_coupling_size_MHz": 14.2, "highest_NQR_line_MHz": 2.37}, "Rh": {"Vzz_1e21_V_per_m2": 3.35, "asymmetry": 0.0}, "Ir": {"Vzz_1e21_V_per_m2": -10.3, "asymmetry": 0.0, "Vzz_axis": "along c (towards a neighbouring Ge)", "isotope": "191Ir", "quadrupole_coupling_size_MHz": 204, "highest_NQR_line_MHz": 102}, "Ge1": {"Vzz_1e21_V_per_m2": -5.69, "asymmetry": 0.0, "isotope": "73Ge", "quadrupole_coupling_size_MHz": 27.0, "highest_NQR_line_MHz": 4.5}, "Ge2": {"Vzz_1e21_V_per_m2": -5.54, "asymmetry": 0.0, "isotope": "73Ge", "quadrupole_coupling_size_MHz": 26.2, "highest_NQR_line_MHz": 4.37}}}, "structure": {"origin_choice": 2, "cell": {"a": 4.319, "c": 10.069}, "sites": [["Sr", "2c", 0.25, 0.25, 0.2506], ["Rh", "2a", 0.75, 0.25, 0], ["Ir", "2c", 0.25, 0.25, 0.6263], ["Ge", "2b", 0.75, 0.25, 0.5], ["Ge", "2c", 0.25, 0.25, 0.8759]], "relaxed_in": "r²SCAN", "starting_structure": "a calculated one from the Open Quantum Materials Database"}, "ground_state": {"method": "r²SCAN", "program": "dft", "energy_above_hull_meV_per_atom": 68, "magnetic_order": "none"}, "notes_on_the_results": {"notes": ["By Löwdin's projections in the DFT code, Ir's d orbitals hold 8.14 electrons, and dxy + dx²−y² − (dxz + dyz)/2 − dz² is 0.00, with z along the axis of Vzz. These counts move charge from anions to cations, so they compare only between sites with like neighbours, and to about 0.03 electron. A positive imbalance makes Vzz more positive, but uneven p orbitals, which aren't counted, often outweigh it.", "The gradient at Ir is less sure than the known error says.", "At Sr, Rh, Ge1 and Ge2, a coarser mesh of k-points may change the gradient by up to a quarter, or by 0.04 × 10²¹ V/m² where it is small.", "The remaining notes are on the crystal's structure and ground state.", "The crystal lies 68 meV per atom above another structure of this formula, one from OQMD in space group I-4m2."]}, "run_times": {"this_property": ["r²SCAN single point with electric field gradients (10 atoms, 2,250 k-points): 3.2 min on 4 vCPUs (Intel Xeon).", "r²SCAN single point with electric field gradients on a coarser k-mesh as a check (10 atoms, 968 k-points): 49 s on 4 vCPUs (Intel Xeon).", "r²SCAN single point (10 atoms, 486 k-points): 51 s on 4 vCPUs (Intel Xeon).", "Together these used 20 vCPU-minutes."]}}